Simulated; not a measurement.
{"formula": "Pd2VO6", "space_group": "P4_2/mnm", "property": "refractive index and optical absorption", "method": {"name": "r²SCAN by independent particles, moved to HSE06's gap, without excitons, local fields, phonons or spin–orbit coupling", "program": "dft", "known_error": "We have no test on magnets, and in our tests on 54 other crystals with direct gaps over 1.2 eV, it missed the refractive index measured below the gap by 3% on average."}, "notes": ["HSE06 can hold up moments and open a false gap in a compound that is really a metal, as many with one d electron or a mixed valence are.", "The onsets share the error of HSE06's gap. In our tests on seven magnetic oxides of Ti or V, HSE06's gap was 0.9 to 2.2 eV wider than the measured one.", "The remaining notes are on the crystal's structure and ground state.", "r²SCAN can choose the wrong magnetic order, or give one to a crystal that really has none."], "caution": "Some of these results are doubtful; see the notes after them.", "structure": {"cell": {"a": 4.522, "c": 9.105}, "sites": [["Pd", "4e", 0, 0, 0.3327], ["V", "2a", 0, 0, 0], ["O", "4f", 0.2994, 0.2994, 0], ["O", "8j", 0.3108, 0.3108, 0.3409]], "relaxed_in": "r²SCAN", "starting_structure": "a calculated one from the Alexandria database"}, "values": {"refractive_index_at_long_wavelengths": 3.8, "electronic_permittivity": 14.5, "refractive_index_at_589_nm": 3.82, "refractive_index_at_589_nm_by_polarisation": {"across c": 3.68, "along c": 4.11}, "birefringence_at_long_wavelengths": 0.22, "birefringence_at_589_nm": 0.459, "abbe_number": null, "onset_of_direct_absorption_at_1_per_μm_eV": 1.42, "onset_above_band_gap_eV": 0.16, "onset_of_direct_absorption_at_10_per_μm_eV": 1.42, "direct_absorption_at_589_nm_per_μm": 28, "efficiency_of_an_ideal_solar_cell_0.5_μm_thick_by_direct_absorption_percent": 28.2}, "ground_state": {"method": "r²SCAN", "program": "dft", "energy_above_hull_meV_per_atom": 48, "magnetic_order": "antiferromagnetic"}, "notes_on_the_results": {"notes": ["Every transition is moved up by 1.13 eV, which makes the least direct gap 1.42 eV, as in HSE06. The band gap in HSE06 is 1.25 eV, and without phonons nothing is absorbed between the two.", "The transition across r²SCAN's least direct gap is weak: its Kane energy 2|p|²/m is 0.37 eV, as a mean over polarisations (0.56 across c and 0.00 along c). No transition at that point up to 3.0 eV higher has a mean Kane energy of 1 eV. But absorption is strong just above that gap, so the transition across the least direct gap doesn't describe the edge.", "Up to 8 eV, the mean ε₂, smoothed by 0.1 eV, has peaks of 20 at 1.5 eV and 13 at 4.3 eV.", "Light of 589 nm lies above the direct gap, so the index there is the real part of a complex one, which we haven't tested and which can change fast with the wavelength. The mean index doesn't rise from 656 nm to 486, where it is 3.49 and 3.36, so it has no Abbe number.", "Sunlight (AM1.5G) offers 37.5 mA/cm² above the band gap of 1.25 eV, of which a film 500 nm thick on a mirror, with no reflection at its front, absorbs 32.2 by direct transitions. With only the radiative loss of a perfect absorber with that gap, a film's efficiency would be 28.2%. That is as uncertain as the absorption near the edge.", "The shift exceeds the gap that it corrects, so the strength of the absorption near the edge is uncertain. Where that absorption is strong, the index is uncertain too, even at long wavelengths. In a magnet one shift for all transitions is crude, and those within an ion's own shell, which colour many such crystals, are missing.", "The remaining notes are on the crystal's structure and ground state.", "Without a U, the gap in r²SCAN of a compound with moments on an open d shell can be several times too narrow."]}, "run_times": {"this_property": ["HSE06 single point with band energies (36 atoms, 45 k-points, bands at 15 k-points, spin-polarised): 2.8 min on 32 vCPUs (Intel Xeon).", "r²SCAN single point with independent-particle optics (36 atoms, 256 k-points, 319 bands, k·p interpolation between the k-points, spin-polarised): 5.6 min on 16 vCPUs (AMD EPYC).", "r²SCAN single point with independent-particle optics (36 atoms, 256 k-points, 1 k-point for the optics, 101 empty bands, spin-polarised): 3.5 min on 16 vCPUs (AMD EPYC).", "Together these used 3.9 vCPU-hours."]}}